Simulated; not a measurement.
{"formula": "La2RhSn8", "space_group": "P4/mmm", "property": "orbital make-up of the electronic states", "method": {"name": "r²SCAN, with Löwdin's projections of the states", "program": "our DFT code", "known_error": "In our tests on 61 crystals, our DFT code and VASP agreed within 0.05 eV on a centre and 1 point on a share nine times in ten, but another choice of orbitals often changes a share by 10 to 60% of itself, and typically moves a centre by 0.1 eV, or by 0.3 for an early metal's d and 0.7 for a metal's p."}, "notes": ["Our DFT code projects the states on free atoms' orbitals, made orthogonal by Löwdin's method, and our own script averages over energy, so counts and shares are approximate.", "A shell's centre is the mean energy of the middle 80% of its filled states, over all its element's atoms, and its marks are the means around their 10% and 90% points. Its count includes its share of the bonds, so a formally empty shell has one too.", "Energies are from the Fermi level, and states are counted down to −12 eV, or −17 for La 5d, Sn 5s and Sn 5p. A shell may have gaps between its marks, so its centre is a mean and needn't be a level. Weight in a distant band can pull a mark far out, and the centre too.", "Densities of states are of both spins, and are converged to about 5%, except beside narrow peaks and in dips. Those at the Fermi level are averaged over about 0.1 eV, so beside a steep edge they take in its tail.", "The rest of the states lies in shells that aren't named, such as most elements' outer s, or in no orbital, as between the atoms. Most metals' empty p shells aren't projected on, so their neighbours' counts and shares take in part of that weight.", "The d shell of La is wide enough to take in part of the neighbours' states, so its weight in the filled states and at the Fermi level can be too high.", "The f shell of La is empty in the free atom, so its count is mixed in from other states, and its weight in the filled states and at the Fermi level depends much on the projection.", "These states are calculated without spin–orbit coupling, which would split Sn 5p.", "The remaining notes are on the crystal's structure and ground state.", "r²SCAN puts grey tin, the reference for Sn, about 0.1 eV per atom too far below white tin, the metal (against the real difference in Mehl et al., arXiv:2010.07168). So a metal's formation energy can be about 0.1 eV too high for each Sn atom, as our fit to measured intermetallics also finds, with a wide scatter. That changes its energy above the hull only where elemental Sn is a competing phase."], "values": {"filled_shells": {"La 5d": {"electrons_per_atom": 2.4, "centre_eV": -3.18, "lower_mark_eV": -7.7, "upper_mark_eV": -0.7}, "La 4f": {"electrons_per_atom": 0.3, "centre_eV": -1.31, "lower_mark_eV": -4.3, "upper_mark_eV": -0.2}, "Rh 4d": {"electrons_per_atom": 8.5, "centre_eV": -2.98, "lower_mark_eV": -4.8, "upper_mark_eV": -1.4}, "Sn 5s": {"electrons_per_atom": 1.5, "centre_eV": -7.32, "lower_mark_eV": -9.8, "upper_mark_eV": -2.6}, "Sn 5p": {"electrons_per_atom": 2.4, "centre_eV": -3.16, "lower_mark_eV": -7.6, "upper_mark_eV": -0.8}}, "states_at_the_fermi_level_per_eV_per_atom": 0.32, "mean_states_per_eV_per_atom_in_ranges_from_the_fermi_level": {"−1.5 to 0 eV": 0.46, "−0.3 to 0 eV": 0.31, "0 to 0.3 eV": 0.48, "0 to 1.5 eV": 0.61}, "shares_at_the_fermi_level_percent": {"Sn 5p": 53, "La 5d": 14, "Sn 5s": 12, "La 4f": 9, "Rh 4d": 7, "the rest": 5}, "states_at_the_fermi_level_per_eV_per_atom_of_its_element": {"La 5d": 0.26, "La 4f": 0.15, "Rh 4d": 0.24, "Sn 5s": 0.055, "Sn 5p": 0.24}}, "structure": {"cell": {"a": 4.765, "c": 12.498}, "sites": [["La", "2g", 0, 0, 0.3111], ["Rh", "1a", 0, 0, 0], ["Sn", "2e", 0, 0.5, 0.5], ["Sn", "2h", 0.5, 0.5, 0.3016], ["Sn", "4i", 0, 0.5, 0.1189]], "relaxed_in": "r²SCAN", "starting_structure": "a calculated one from the Alexandria database"}, "ground_state": {"method": "r²SCAN", "program": "our DFT code", "energy_above_hull_meV_per_atom": 41, "magnetic_order": "none"}, "notes_on_the_results": {"notes": ["Within 1.5 eV of the Fermi level the density of states, per eV and atom and averaged over about 0.1 eV, is highest (0.78) at the upper end of that range. Within 1.5 eV of the Fermi level it is lowest (0.31) at −0.10 eV."]}, "run_times": {"this_property": ["Our DFT code, r²SCAN single point with density of states (11 atoms, 192 k-points, 1,176-point k-mesh for the density of states): 24 s on 16 vCPUs (AMD EPYC)."]}}